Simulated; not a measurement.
{"formula": "CsYZnSe3", "space_group": "Cmcm", "property": "spin–orbit splittings at the band edges", "method": {"name": "r²SCAN with spin–orbit coupling", "program": "dft", "known_error": "In our tests on 11 semiconductors with no atom heavier than tellurium, r²SCAN's split-off energies were typically 5% under the measured ones (in Carrier and Wei, arXiv:cond-mat/0403409), while its gaps are usually too narrow, and its spin splittings have had only one test against measurement (Sakano et al., arXiv:1205.3005)."}, "notes": ["The bands, and so the gap, were made self-consistent with spin–orbit coupling, with no atom moved.", "The crystal has an inversion, which with time reversal keeps every level twofold, so no band's spins are split.", "Coordinates of k are in the reciprocal axes of the conventional cell.", "The remaining notes are on the crystal's structure and ground state.", "The gap in r²SCAN+rVV10 is typically 20 to 30% too narrow, by our tests."], "caution": "Some of these results are doubtful; see the notes after them.", "values": {"r²SCAN_gap_without_the_coupling_eV": 2.59, "r²SCAN_gap_with_the_coupling_eV": 2.5, "valence_top_at": "Γ", "conduction_bottom_at": "zone-boundary point k = (0, 1, 0)", "valence_spin_splitting_meV": 0, "valence_spin_splitting_coefficient_α_eV_Å": 0, "conduction_spin_splitting_meV": 0, "conduction_spin_splitting_coefficient_α_eV_Å": 0}, "measured": ["Measured: band gap 2.29 eV (orthorhombic, single crystal, (001) face).", "Measured: band gap 2.41 eV (orthorhombic, single crystal, (010) face)."], "structure": {"cell": {"a": 4.129, "b": 15.784, "c": 10.908}, "sites": [["Cs", "4c", 0, 0.2589, 0.25], ["Y", "4a", 0, 0, 0], ["Zn", "4c", 0, 0.5409, 0.25], ["Se", "4c", 0, 0.946, 0.25], ["Se", "8f", 0, 0.3807, 0.5587]], "relaxed_in": "r²SCAN+rVV10", "starting_structure": "a measured one from the Crystallography Open Database"}, "ground_state": {"method": "r²SCAN+rVV10", "program": "dft", "energy_above_hull_meV_per_atom": 0, "magnetic_order": "none"}, "notes_on_the_results": {"notes": ["Without the coupling, the valence edge at Γ has three levels within 244 meV. With it, the second pair of levels there lies 144 meV lower than the first, and the third 310 meV lower. The closest fit to one threefold level has a split-off energy of 167 meV. That doesn't count as a value, since without the coupling another level lies only 3.8 meV beyond them, and may be among those pairs.", "Without the coupling, the conduction edge isn't a threefold level that lies clear of the other bands, so it gets no split-off energy."]}, "run_times": {"this_property": ["r²SCAN single point, 2 runs (12 atoms): 7 s (48 k-points) and 11 s (120 k-points) on 4 vCPUs (AMD EPYC).", "r²SCAN single point with band energies (12 atoms, 48 k-points, bands at 49 k-points): 7 s on 16 vCPUs (Intel Xeon).", "r²SCAN single point with band energies (12 atoms, 48 k-points, bands at 8 k-points): 14 s on 4 vCPUs (Intel Xeon).", "r²SCAN+SOC single point with band energies (12 atoms, 48 k-points, with a search for the band edges over many further k-points): 15 s on 16 vCPUs (AMD EPYC).", "Together these used 8.0 vCPU-minutes."]}}